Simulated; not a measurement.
{"formula": "NaMnBr2Cl", "space_group": "Cmcm", "property": "orbital make-up of the electronic states", "method": {"name": "r²SCAN+U+rVV10 (U = 1.7 eV on Mn), with Löwdin's projections of the states", "program": "our DFT code", "known_error": "In our tests on eleven compounds of Cr to Ni, VASP's U, which acts on other orbitals than our DFT code's, gave the d states 1 to 9 points more of the valence edge, in one made the lowest empty state another band's, and moved the d states' centre up by up to 0.4 eV and the anion's p down by up to 0.6 in the five where those were compared, while another choice of orbitals often changes a share by 10 to 60% of itself."}, "notes": ["Our DFT code projects the states on free atoms' orbitals, made orthogonal by Löwdin's method, and our own script averages over energy, so counts and shares are approximate.", "A shell's centre is the mean energy of the middle 80% of its filled states, over all its element's atoms, and its marks are the means around their 10% and 90% points. Its count includes its share of the bonds, so a formally empty shell has one too.", "Energies are from the valence-band top, and states are counted down to −12 eV, or −17 for Br 4p and Cl 3p. A shell may have gaps between its marks, so its centre is a mean and needn't be a level. Weight in a distant band can pull a mark far out, and the centre too.", "The U lowers the filled states of the shell that it acts on and raises the empty ones, so these figures depend on its size.", "The shares of the highest filled and the lowest empty state are means over any states that are degenerate with them. Those within 0.3 eV can differ, since a flatter band nearby can outweigh that state.", "The rest of the states lies in shells that aren't named, such as most elements' outer s, or in no orbital, as between the atoms. Most metals' empty p shells aren't projected on, so their neighbours' counts and shares take in part of that weight.", "These states are calculated without spin–orbit coupling, which would split Br 4p.", "The remaining notes are on the crystal's structure and ground state.", "In our tests on five chlorides and bromides, the gap in r²SCAN with a U was up to 1.5 eV too narrow.", "r²SCAN+U+rVV10 can choose the wrong magnetic order, or give one to a crystal that really has none."], "structure": {"cell": {"a": 3.889, "b": 12.908, "c": 9.551}, "sites": [["Na", "4c", 0, 0.2712, 0.25], ["Mn", "4a", 0, 0, 0], ["Br", "8f", 0, 0.3632, 0.5593], ["Cl", "4c", 0, 0.9263, 0.25]], "relaxed_in": "r²SCAN+U+rVV10 (U = 1.7 eV on Mn)", "starting_structure": "a calculated one from the Alexandria database"}, "values": {"filled_shells": {"Mn 3d": {"electrons_per_atom": 5.2, "centre_eV": -3.1, "lower_mark_eV": -4.1, "upper_mark_eV": -1.0}, "Br 4p": {"electrons_per_atom": 5.6, "centre_eV": -1.94, "lower_mark_eV": -3.8, "upper_mark_eV": -0.5}, "Cl 3p": {"electrons_per_atom": 5.7, "centre_eV": -2.48, "lower_mark_eV": -4.1, "upper_mark_eV": -1.0}}, "shares_within_0.3_eV_of_the_valence_band_top_percent": {"Br 4p": 75, "Mn 3d": 22, "Cl 3p": 2, "the rest": 1}, "shares_within_0.3_eV_of_the_conduction_band_bottom_percent": {"Mn 3d": 85, "Br 4p": 2, "the rest": 14}, "shares_of_the_highest_filled_state_percent": {"Br 4p": 77, "Mn 3d": 23}, "shares_of_the_lowest_empty_state_percent": {"Mn 3d": 80, "Br 4p": 1, "the rest": 20}}, "ground_state": {"method": "r²SCAN+U+rVV10", "program": "our DFT code", "energy_above_hull_meV_per_atom": 20, "magnetic_order": "antiferromagnetic"}, "run_times": {"this_property": ["Our DFT code, r²SCAN+U+rVV10 single point with density of states (20 atoms, 63 k-points, 420-point k-mesh for the density of states, spin-polarised): 67 s on 16 vCPUs (Intel Xeon)."]}}